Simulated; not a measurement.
{"formula": "FeV5(PO4)6", "space_group": "P1", "property": "orbital make-up of the electronic states", "method": {"name": "r²SCAN+U (U = 2.5 eV on Fe and 1 eV on V), with Löwdin's projections of the states", "program": "our DFT code", "known_error": "In our tests on eleven compounds of Cr to Ni, VASP's U, which acts on other orbitals than our DFT code's, gave the d states 1 to 9 points more of the valence edge, in one made the lowest empty state another band's, and moved the d states' centre up by up to 0.4 eV and the anion's p down by up to 0.6 in the five where those were compared, while another choice of orbitals often changes a share by 10 to 60% of itself."}, "notes": ["Our DFT code projects the states on free atoms' orbitals, made orthogonal by Löwdin's method, and our own script averages over energy, so counts and shares are approximate.", "A shell's centre is the mean energy of the middle 80% of its filled states, over all its element's atoms, and its marks are the means around their 10% and 90% points. Its count includes its share of the bonds, so a formally empty shell has one too.", "What a shell has below the lowest energy that is counted, as in the 2s bands of N, O and F, is left out, so its count can be short.", "Energies are from the valence-band top, and states are counted down to −12 eV. A shell may have gaps between its marks, so its centre is a mean and needn't be a level. Weight in a distant band can pull a mark far out, and the centre too.", "The U lowers the filled states of the shell that it acts on and raises the empty ones, so these figures depend on its size.", "The shares of the highest filled and the lowest empty state are means over any states that are degenerate with them. Those within 0.3 eV can differ, since a flatter band nearby can outweigh that state.", "The rest of the states lies in shells that aren't named, such as most elements' outer s, or in no orbital, as between the atoms. Most metals' empty p shells aren't projected on, so their neighbours' counts and shares take in part of that weight.", "The remaining notes are on the crystal's structure and ground state.", "In our tests on oxides, the gap in r²SCAN with a U missed measured ones by 0.5 eV on average, and was about as often too wide as too narrow.", "r²SCAN+U can choose the wrong magnetic order, or give one to a crystal that really has none.", "With a U, an order of the d orbitals can distort a crystal far more than it really does."], "caution": "The crystal's structure or ground state is in some doubt; see the notes after the results.", "structure": {"cell": {"a": 8.268, "b": 8.383, "c": 8.384, "alpha": 61.37, "beta": 61.98, "gamma": 62.05}, "sites": [["Fe", "1a", 0, 0, 0], ["V", "1a", 0.2122, 0.2126, 0.2123], ["V", "1a", 0.3541, 0.3541, 0.3526], ["V", "1a", 0.4995, 0.4944, 0.4935], ["V", "1a", 0.7109, 0.7126, 0.7127], ["V", "1a", 0.8556, 0.8536, 0.8546], ["P", "1a", 0.1056, 0.4005, 0.8075], ["P", "1a", 0.308, 0.8961, 0.6035], ["P", "1a", 0.4015, 0.81, 0.1043], ["P", "1a", 0.6063, 0.3067, 0.8975], ["P", "1a", 0.8078, 0.1021, 0.3971], ["P", "1a", 0.9011, 0.6057, 0.3091], ["O", "1a", 0.0308, 0.2464, 0.8498], ["O", "1a", 0.1023, 0.9122, 0.7579], ["O", "1a", 0.108, 0.4512, 0.2934], ["O", "1a", 0.1778, 0.3592, 0.9627], ["O", "1a", 0.2489, 0.8483, 0.0284], ["O", "1a", 0.2598, 0.4156, 0.6045], ["O", "1a", 0.2924, 0.1009, 0.4489], ["O", "1a", 0.3506, 0.7436, 0.5316], ["O", "1a", 0.3581, 0.9631, 0.1757], ["O", "1a", 0.4175, 0.6054, 0.2584], ["O", "1a", 0.4512, 0.2905, 0.1011], ["O", "1a", 0.4612, 0.8574, 0.6792], ["O", "1a", 0.5329, 0.3477, 0.743], ["O", "1a", 0.6027, 0.2562, 0.4114], ["O", "1a", 0.6079, 0.7942, 0.9509], ["O", "1a", 0.6773, 0.4627, 0.8574], ["O", "1a", 0.7496, 0.5259, 0.3509], ["O", "1a", 0.7602, 0.1039, 0.9144], ["O", "1a", 0.7932, 0.9487, 0.6006], ["O", "1a", 0.8477, 0.0292, 0.2452], ["O", "1a", 0.86, 0.6752, 0.4629], ["O", "1a", 0.9155, 0.7588, 0.1057], ["O", "1a", 0.9512, 0.6033, 0.7909], ["O", "1a", 0.9621, 0.1787, 0.3533]], "relaxed_in": "r²SCAN+U (U = 2.5 eV on Fe and 1 eV on V)", "starting_structure": "a calculated one from the Materials Project"}, "values": {"filled_shells": {"Fe 3d": {"electrons_per_atom": 5.6, "centre_eV": -7.17, "lower_mark_eV": -9.3, "upper_mark_eV": -3.3}, "V 3d": {"electrons_per_atom": 3.0, "centre_eV": -2.78, "lower_mark_eV": -7.4, "upper_mark_eV": -0.1}, "P 3p": {"electrons_per_atom": 1.0, "centre_eV": -6.91, "lower_mark_eV": -8.4, "upper_mark_eV": -4.0}, "O 2p": {"electrons_per_atom": 5.0, "centre_eV": -4.72, "lower_mark_eV": -8.4, "upper_mark_eV": -2.2}}, "shares_within_0.3_eV_of_the_valence_band_top_percent": {"V 3d": 74, "O 2p": 22, "P 3p": 1, "the rest": 3}, "shares_within_0.3_eV_of_the_conduction_band_bottom_percent": {"V 3d": 86, "O 2p": 11, "Fe 3d": 1, "P 3p": 1, "the rest": 1}, "shares_of_the_highest_filled_state_percent": {"V 3d": 70, "O 2p": 26, "P 3p": 1, "Fe 3d": 1, "the rest": 2}, "shares_of_the_lowest_empty_state_percent": {"V 3d": 87, "O 2p": 11, "P 3p": 1, "the rest": 1}, "other_spins_edge_below_the_valence_band_top_eV": 0.08, "other_spins_edge_above_the_conduction_band_bottom_eV": 0.04, "top_and_bottom_have_opposite_spins": true}, "ground_state": {"method": "r²SCAN+U", "program": "our DFT code", "energy_above_hull_meV_per_atom": 49, "magnetic_order": "ferrimagnetic", "kind_of_order_is_decided_in_this_method": false}, "notes_on_the_results": {"notes": ["The remaining notes are on the crystal's structure and ground state.", "The crystal's relaxation began in space group R3 with 36 atoms in the primitive cell, and didn't keep that symmetry.", "The magnetic order is undecided, since the runs disagree on how the lowest states rank.", "The electrons with a U may settle in several states, and this is the lowest that a search found in this cell."]}, "run_times": {"this_property": ["Our DFT code, r²SCAN+U single point with density of states (36 atoms, 5×5×5 k-mesh, 8×8×8 k-mesh for the density of states, spin-polarised): 14 min on 16 vCPUs (AMD EPYC)."]}}